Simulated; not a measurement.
{"formula": "Sr2Cu(SeO3)3", "space_group": "P-1", "property": "band gap and magnetic moments under pressure", "method": {"name": "r²SCAN, from cells of slightly less and more volume with the shape and atoms relaxed, at 0 K", "program": "dft", "known_error": "In our tests of r²SCAN on nine mostly stiff crystals without moments, the gap's dE/d ln V was on average 1.0 eV from the measured one and its dE/dP 7 meV per GPa, though a soft crystal's error per GPa can be many times that, and those tests say nothing of a magnet's slopes."}, "notes": ["The remaining notes are on the crystal's structure and ground state.", "r²SCAN binds monovalent Cu in oxides too weakly against divalent Cu and the metal, by about 0.1 eV for each Cu atom in our test against measurement. So it makes Cu₂O unstable against CuO and Cu, though the real one is stable.", "r²SCAN can choose the wrong magnetic order, or give one to a crystal that really has none."], "caution": "Some of these results are doubtful; see the notes after them.", "values": {"gap_slope_with_pressure_meV_per_GPa": 2.9, "gap_slope_with_log_volume_eV": -0.14, "least_direct_gap_slope_with_log_volume_eV": -0.16, "log_moment_slope_with_log_volume": 0.01, "hydrostatic_bulk_modulus_GPa": 47.7}, "structure": {"cell": {"a": 7.206, "b": 7.774, "c": 8.646, "alpha": 102.58, "beta": 105.24, "gamma": 96.37}, "sites": [["Sr", "2i", 0.1223, 0.4858, 0.3066], ["Sr", "2i", 0.2594, 0.911, 0.1088], ["Cu", "2i", 0.4122, 0.6588, 0.7511], ["Se", "2i", 0.1328, 0.9183, 0.7031], ["Se", "2i", 0.2741, 0.3677, 0.912], ["Se", "2i", 0.3982, 0.2024, 0.5305], ["O", "2i", 0.0164, 0.1303, 0.183], ["O", "2i", 0.0309, 0.2945, 0.8529], ["O", "2i", 0.1598, 0.7025, 0.6157], ["O", "2i", 0.2717, 0.591, 0.9067], ["O", "2i", 0.3152, 0.399, 0.5597], ["O", "2i", 0.3331, 0.3794, 0.1194], ["O", "2i", 0.3469, 0.9937, 0.8559], ["O", "2i", 0.3764, 0.7525, 0.3337], ["O", "2i", 0.4422, 0.1847, 0.3431]], "relaxed_in": "r²SCAN", "starting_structure": "a calculated one from the Materials Project"}, "ground_state": {"method": "r²SCAN", "program": "dft", "energy_above_hull_meV_per_atom": 3, "band_gap_eV": 1.48, "magnetic_order": "antiferromagnetic"}, "notes_on_the_results": {"notes": ["With 2% less and more volume (steps of 0.02 in ln V), and the shape and atoms relaxed, in the same magnetic order, the pressure changes by +1.01 and −0.90 GPa, which is a bulk modulus of 47.7 GPa. Each 1% of volume changes a by 0.36%, b by 0.40% and c by 0.29%, and the angles too.", "The r²SCAN gap changes by +3 meV when squeezed and by −3 meV when stretched, so dE/d ln V is −0.14 eV and dE/dP is 2.9 meV per GPa.", "The least direct gap changes by +4 meV when squeezed and by −2 meV when stretched, so its dE/d ln V is −0.16 eV and its dE/dP is 3.4 meV per GPa.", "The integral of the spin density's size, which is 0.07 μB per atom, changes by −0.02% when squeezed and by +0.02% when stretched, so d ln m/d ln V is 0.01.", "A slope of under 1 eV in the volume is within the method's error, so even its sign is unsure.", "The remaining notes are on the crystal's structure and ground state.", "Without a U, the gap in r²SCAN of a compound with moments on an open d shell can be several times too narrow."]}, "run_times": {"this_property": ["r²SCAN relaxation in a fixed cell, 11 runs (60 atoms, 60 k-points, spin-polarised): from 3.0 min (4 steps) to 5.9 min (7 steps) on 16 vCPUs (AMD EPYC), summing to 48 min.", "r²SCAN single point with band energies, 3 runs (60 atoms, 60 k-points, bands at 54 k-points, spin-polarised): 2.6 to 2.8 min each on 16 vCPUs (AMD EPYC), summing to 8.2 min.", "Together these used 15 vCPU-hours."]}}